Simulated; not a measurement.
{"material": "amorphous Mg₀.₈B₀.₂O₀.₈N₀.₂ on Ge", "family": "amorphous insulators on silicon, germanium and other cubic channels", "design": {"channel": "Ge", "host": "Mg", "guest": "B", "share": 0.2, "nitrogen": 0.2}, "what": "one periodic stack of amorphous Mg₀.₈B₀.₂O₀.₈N₀.₂ and Ge(001), with two interfaces", "formula": "Mg68B17Ge88N21O78", "method": "A stack is periodic, with two abrupt interfaces on Ge(001), and has no native oxide, interlayer, hydrogen or fixed charge. The insulator has just enough extra anions to take the electrons of the faces' cut bonds. The insulator was melted and quenched between the faces by the learned potential PET-MAD, with every mass set to 25 u, under restraints that keep the channel whole, its back bonds free of anions, the anions apart and the film unpolarised. Then r²SCAN relaxed it for up to about eight steps at one k-point, with the channel's inner planes held, and lined up the two sides by the potentials at their atoms. The insulator's edges are medians over 6 cells of the glass alone, which PET-MAD quenched and r²SCAN relaxed. They are from PBE0 with 1/ε∞ of exact exchange, in one snapshot of PET-MAD's zero-point and 300 K vibrations. The channel's edges are HSE06's at r²SCAN's lattice, with the valence edge raised as spin–orbit coupling raises r²SCAN's. The code is our DFT code, but for the channel's lattice and spin–orbit shift and the glass's ε∞, which are VASP's.", "check_against_measurements": {"summary": "This method failed its check, against internal photoemission from one group on 12 channels and photoemission from seven groups on silicon. Between channels, a change in the insulator's conduction edge over the channel's valence edge was 0.68 eV off (root mean square), where 0.5 was allowed and predicting no change gives 0.70. A change of insulator was 0.69 eV off for electrons, against 0.64, and 0.87 for holes, against 0.92. Without silica, both were about twice as far off as predicting no change. Against internal photoemission, the conduction edges of insulators other than silica lay 0.5 eV too low on silicon, on average, and 0.5 eV too high on germanium. Barriers for holes were 0.7 eV too high on average, and Al₂O₃'s and HfO₂'s on silicon 0.9 to 2.3 eV too high. Nine of the alloy channels weren't compared, SiGe among them. The channel's gap, which the barrier for electrons subtracts, is unchecked, as are the density, the permittivity and the bonds.", "properties": {}}, "caveats": ["The potential feels no long-range field, and it sets where the ions near the interface end up, and so the interface's dipole. Melting eight pairs again in r²SCAN moved their mean barriers by up to 0.7 eV, and the standard errors leave that out.", "A stack has a gap if r²SCAN gives it over 0.3 eV at its one k-point. The others are averaged in, and the mean is unsound if they are the majority.", "By our own rule, a cell is partly crystallised if its cations' strongest Bragg peak is over half a perfect crystal's. Glassy ones have 0.15 to 0.4 of it, and some lie between.", "The hybrid's gaps of these glasses can miss those of real films by about 2 eV either way. Silica's is 9.9 eV against a measured 8.9 (Afanas'ev and Stesmans, 2000)."], "this_stack": {"electron_barrier_ev": null, "hole_barrier_ev": null, "r2scan_gap_at_one_k_point_ev": 0.105}, "mean_of_all_stacks": {"electron_barrier_ev": null, "hole_barrier_ev": null, "percent_with_a_gap": 40.0}, "partly_crystallised": false, "strongest_bragg_peak_of_the_cations": 0.189, "mean_atom_of_the_channel_faces": {"bonds_to_insulator_anions": 1.938, "bonds_to_insulator_cations": 0.375, "bonds_along_the_face": 0.0, "share_with_under_four_bonds": 0.062}, "largest_force_left_ev_angstrom": 0.052, "quench_ps": 15.0, "structure_from_learned_potential": {"lattice_angstrom": [[11.361, 0.0, 0.0], [0.0, 11.361, 0.0], [0.0, 0.0, 32.5]], "sites_fractional": [["Ge", 0.9828, 0.0039, 0.4423], ["Ge", 0.2743, 0.2754, 0.4517], ["Ge", 0.0101, 0.4909, 0.4287], ["Ge", 0.3057, 0.7921, 0.4434], ["Ge", 0.5139, 0.0015, 0.4358], ["Ge", 0.7792, 0.286, 0.4261], ["Ge", 0.4787, 0.4963, 0.4378], ["Ge", 0.8045, 0.7735, 0.4451], ["Ge", 0.1505, 0.3642, 0.3931], ["Ge", 0.3836, 0.1446, 0.3984], ["Ge", 0.1387, 0.8882, 0.4019], ["Ge", 0.377, 0.6382, 0.3912], ["Ge", 0.6192, 0.3892, 0.3917], ["Ge", 0.8845, 0.1253, 0.3886], ["Ge", 0.6433, 0.8686, 0.3962], ["Ge", 0.8911, 0.6384, 0.3929], ["Ge", 0.0097, 0.2557, 0.3489], ["Ge", 0.2574, 0.0111, 0.3536], ["Ge", 0.0157, 0.7644, 0.3514], ["Ge", 0.255, 0.5057, 0.3493], ["Ge", 0.5046, 0.2534, 0.3494], ["Ge", 0.7516, 0.0002, 0.3493], ["Ge", 0.5099, 0.7552, 0.3498], ["Ge", 0.7549, 0.5118, 0.3506], ["Ge", 0.125, 0.125, 0.3059], ["Ge", 0.375, 0.375, 0.3059], ["Ge", 0.125, 0.625, 0.3059], ["Ge", 0.375, 0.875, 0.3059], ["Ge", 0.625, 0.125, 0.3059], ["Ge", 0.875, 0.375, 0.3059], ["Ge", 0.625, 0.625, 0.3059], ["Ge", 0.875, 0.875, 0.3059], ["Ge", 0.0, 0.0, 0.2622], ["Ge", 0.25, 0.25, 0.2622], ["Ge", 0.0, 0.5, 0.2622], ["Ge", 0.25, 0.75, 0.2622], ["Ge", 0.5, 0.0, 0.2622], ["Ge", 0.75, 0.25, 0.2622], ["Ge", 0.5, 0.5, 0.2622], ["Ge", 0.75, 0.75, 0.2622], ["Ge", 0.125, 0.375, 0.2185], ["Ge", 0.375, 0.125, 0.2185], ["Ge", 0.125, 0.875, 0.2185], ["Ge", 0.375, 0.625, 0.2185], ["Ge", 0.625, 0.375, 0.2185], ["Ge", 0.875, 0.125, 0.2185], ["Ge", 0.625, 0.875, 0.2185], ["Ge", 0.875, 0.625, 0.2185], ["Ge", 0.0, 0.25, 0.1748], ["Ge", 0.25, 0.0, 0.1748], ["Ge", 0.0, 0.75, 0.1748], ["Ge", 0.25, 0.5, 0.1748], ["Ge", 0.5, 0.25, 0.1748], ["Ge", 0.75, 0.0, 0.1748], ["Ge", 0.5, 0.75, 0.1748], ["Ge", 0.75, 0.5, 0.1748], ["Ge", 0.125, 0.125, 0.1311], ["Ge", 0.375, 0.375, 0.1311], ["Ge", 0.125, 0.625, 0.1311], ["Ge", 0.375, 0.875, 0.1311], ["Ge", 0.625, 0.125, 0.1311], ["Ge", 0.875, 0.375, 0.1311], ["Ge", 0.625, 0.625, 0.1311], ["Ge", 0.875, 0.875, 0.1311], ["Ge", 0.9977, 0.0014, 0.0842], ["Ge", 0.2475, 0.2558, 0.0883], ["Ge", 0.0002, 0.4988, 0.0859], ["Ge", 0.2468, 0.7561, 0.0843], ["Ge", 0.5002, 0.9961, 0.0883], ["Ge", 0.7489, 0.2547, 0.0889], ["Ge", 0.4892, 0.5096, 0.0845], ["Ge", 0.7517, 0.7511, 0.0875], ["Ge", 0.1336, 0.3826, 0.0411], ["Ge", 0.3755, 0.1287, 0.0491], ["Ge", 0.1237, 0.8793, 0.0368], ["Ge", 0.3765, 0.6495, 0.0358], ["Ge", 0.6249, 0.3797, 0.0471], ["Ge", 0.872, 0.1386, 0.0432], ["Ge", 0.6289, 0.8772, 0.0443], ["Ge", 0.8689, 0.6202, 0.0431], ["Ge", 0.0216, 0.2414, 0.9993], ["Ge", 0.2505, 0.031, 0.9985], ["Ge", 0.0011, 0.7271, 0.9969], ["Ge", 0.2269, 0.5359, 0.995], ["Ge", 0.5125, 0.2393, 0.0069], ["Ge", 0.7266, 0.0306, 0.0026], ["Ge", 0.5486, 0.7434, 0.992], ["Ge", 0.7244, 0.5119, 0.0005], ["O", 0.5191, 0.0129, 0.7958], ["Mg", 0.2577, 0.8207, 0.6367], ["O", 0.1565, 0.6068, 0.8723], ["O", 0.6523, 0.7613, 0.6723], ["O", 0.491, 0.8316, 0.7172], ["N", 0.8586, 0.9143, 0.4644], ["Mg", 0.6803, 0.9117, 0.6271], ["O", 0.8142, 0.697, 0.495], ["Mg", 0.7269, 0.7226, 0.786], ["N", 0.6401, 0.0298, 0.6746], ["Mg", 0.2301, 0.1056, 0.6482], ["O", 0.3339, 0.8083, 0.8145], ["Mg", 0.1791, 0.9356, 0.801], ["B", 0.394, 0.9734, 0.5988], ["B", 0.6581, 0.141, 0.6815], ["Mg", 0.7866, 0.0784, 0.4844], ["O", 0.7448, 0.2536, 0.4797], ["O", 0.5499, 0.629, 0.7151], ["Mg", 0.8392, 0.2966, 0.7218], ["Mg", 0.6131, 0.4037, 0.673], ["Mg", 0.2661, 0.1752, 0.7449], ["N", 0.0186, 0.492, 0.7894], ["B", 0.3926, 0.8023, 0.8534], ["B", 0.6974, 0.0909, 0.5652], ["O", 0.9356, 0.4445, 0.8774], ["Mg", 0.4986, 0.7241, 0.4873], ["Mg", 0.3716, 0.3785, 0.9193], ["O", 0.151, 0.0616, 0.7568], ["Mg", 0.8721, 0.4541, 0.653], ["Mg", 0.8606, 0.5215, 0.7639], ["Mg", 0.8765, 0.8737, 0.8399], ["Mg", 0.6613, 0.941, 0.8212], ["O", 0.1246, 0.8059, 0.7609], ["Mg", 0.0645, 0.6065, 0.6187], ["B", 0.4547, 0.5479, 0.7121], ["Mg", 0.2278, 0.2271, 0.8377], ["O", 0.5053, 0.4443, 0.8881], ["Mg", 0.8237, 0.5802, 0.8589], ["O", 0.1911, 0.3926, 0.7537], ["N", 0.8987, 0.6362, 0.6452], ["O", 0.5995, 0.0644, 0.4792], ["Mg", 0.9388, 0.8342, 0.7584], ["B", 0.1335, 0.4813, 0.7756], ["B", 0.0374, 0.8162, 0.5759], ["Mg", 0.2738, 0.6685, 0.9124], ["O", 0.4569, 0.5045, 0.8061], ["N", 0.8445, 0.2742, 0.7847], ["O", 0.9176, 0.1379, 0.7158], ["Mg", 0.0938, 0.2982, 0.5849], ["Mg", 0.274, 0.9448, 0.9006], ["Mg", 0.596, 0.238, 0.5103], ["O", 0.987, 0.9065, 0.5506], ["N", 0.4059, 0.5324, 0.5651], ["Mg", 0.3471, 0.4133, 0.614], ["Mg", 0.8518, 0.3451, 0.9184], ["Mg", 0.5643, 0.5974, 0.8432], ["O", 0.0277, 0.264, 0.5305], ["O", 0.4312, 0.2711, 0.9625], ["Mg", 0.765, 0.8314, 0.9323], ["O", 0.0697, 0.5384, 0.477], ["Mg", 0.4457, 0.9797, 0.6857], ["O", 0.9401, 0.7143, 0.851], ["O", 0.2144, 0.5789, 0.7834], ["O", 0.3414, 0.5961, 0.7064], ["N", 0.5155, 0.1768, 0.8777], ["B", 0.5299, 0.5291, 0.5561], ["O", 0.6872, 0.2483, 0.6894], ["O", 0.9784, 0.3631, 0.6884], ["O", 0.2655, 0.3085, 0.5737], ["O", 0.6817, 0.2126, 0.5667], ["B", 0.0443, 0.1527, 0.5148], ["B", 0.7302, 0.2783, 0.792], ["O", 0.7254, 0.5529, 0.8056], ["O", 0.1006, 0.6206, 0.9743], ["Mg", 0.2894, 0.1395, 0.5527], ["N", 0.8484, 0.4691, 0.5401], ["O", 0.3695, 0.9496, 0.5575], ["O", 0.4489, 0.1961, 0.5356], ["Mg", 0.5821, 0.7983, 0.886], ["O", 0.5891, 0.8275, 0.9482], ["Mg", 0.3905, 0.3641, 0.5334], ["N", 0.476, 0.4271, 0.7176], ["O", 0.3651, 0.0898, 0.6101], ["Mg", 0.7806, 0.641, 0.6948], ["O", 0.2177, 0.3164, 0.8922], ["B", 0.9307, 0.4363, 0.5722], ["O", 0.7563, 0.4652, 0.7174], ["B", 0.6309, 0.2003, 0.8857], ["O", 0.1919, 0.6826, 0.6672], ["N", 0.1217, 0.0746, 0.5373], ["Mg", 0.0684, 0.6419, 0.8186], ["Mg", 0.746, 0.6299, 0.6087], ["N", 0.3195, 0.693, 0.4867], ["Mg", 0.4037, 0.2788, 0.6868], ["N", 0.6035, 0.5995, 0.982], ["O", 0.9647, 0.8953, 0.7034], ["Mg", 0.0266, 0.203, 0.6773], ["O", 0.5835, 0.7697, 0.8151], ["Mg", 0.3605, 0.4134, 0.7685], ["B", 0.3586, 0.6238, 0.5923], ["O", 0.7062, 0.4718, 0.6301], ["O", 0.7897, 0.8816, 0.7873], ["Mg", 0.7099, 0.5526, 0.5104], ["O", 0.2766, 0.5112, 0.9441], ["Mg", 0.8122, 0.0632, 0.904], ["Mg", 0.2878, 0.8073, 0.5332], ["O", 0.8159, 0.9824, 0.9615], ["O", 0.0279, 0.7041, 0.5655], ["O", 0.2223, 0.2387, 0.6878], ["B", 0.0971, 0.9563, 0.5278], ["Mg", 0.9879, 0.1259, 0.7746], ["O", 0.4227, 0.1338, 0.7181], ["Mg", 0.2108, 0.6862, 0.7328], ["O", 0.8541, 0.9546, 0.6314], ["Mg", 0.8965, 0.3285, 0.5019], ["Mg", 0.9443, 0.8116, 0.6522], ["Mg", 0.9583, 0.3528, 0.824], ["Mg", 0.7271, 0.377, 0.5806], ["O", 0.6025, 0.1189, 0.9822], ["O", 0.4807, 0.3161, 0.6353], ["N", 0.614, 0.6232, 0.5598], ["Mg", 0.5109, 0.1878, 0.5953], ["O", 0.2509, 0.9549, 0.6766], ["O", 0.1586, 0.8302, 0.9198], ["N", 0.7398, 0.9162, 0.8779], ["O", 0.5912, 0.8181, 0.5259], ["N", 0.7419, 0.2234, 0.8948], ["Mg", 0.9688, 0.5986, 0.5225], ["O", 0.6054, 0.0275, 0.5816], ["Mg", 0.059, 0.0673, 0.8519], ["N", 0.6142, 0.2942, 0.7925], ["N", 0.4275, 0.8894, 0.4627], ["Mg", 0.5091, 0.1658, 0.769], ["O", 0.0599, 0.2189, 0.8244], ["O", 0.6835, 0.6427, 0.8876], ["B", 0.5617, 0.7481, 0.6996], ["Mg", 0.6175, 0.5232, 0.9237], ["Mg", 0.3271, 0.6128, 0.8276], ["O", 0.9932, 0.067, 0.9059], ["O", 0.5806, 0.5813, 0.4681], ["N", 0.9734, 0.1241, 0.4791], ["O", 0.4326, 0.9058, 0.8726], ["Mg", 0.5156, 0.9763, 0.5253], ["N", 0.367, 0.4099, 0.4691], ["O", 0.3592, 0.2517, 0.7963], ["Mg", 0.1262, 0.9371, 0.717], ["Mg", 0.6146, 0.4611, 0.7644], ["Mg", 0.1081, 0.452, 0.8963], ["Mg", 0.241, 0.5404, 0.4874], ["O", 0.8519, 0.685, 0.7462], ["Mg", 0.1448, 0.3921, 0.6963], ["Mg", 0.821, 0.8643, 0.5307], ["O", 0.8892, 0.3939, 0.4451], ["O", 0.2876, 0.7161, 0.5838], ["O", 0.9004, 0.3533, 0.6016], ["Mg", 0.0392, 0.7169, 0.9006], ["O", 0.0005, 0.963, 0.8114], ["O", 0.3786, 0.6023, 0.6345], ["O", 0.9347, 0.7763, 0.9486], ["Mg", 0.4746, 0.8524, 0.7785], ["Mg", 0.5021, 0.3393, 0.8398], ["O", 0.2231, 0.48, 0.6534], ["O", 0.0847, 0.8577, 0.6119], ["O", 0.7587, 0.4459, 0.9531], ["O", 0.0767, 0.1518, 0.624], ["O", 0.7857, 0.0389, 0.5436], ["B", 0.6353, 0.7456, 0.5561], ["B", 0.2803, 0.5903, 0.6641], ["Mg", 0.0212, 0.9376, 0.9429], ["O", 0.5768, 0.4204, 0.5401], ["N", 0.4119, 0.6947, 0.8747], ["Mg", 0.9828, 0.0276, 0.5985], ["Mg", 0.4182, 0.0586, 0.8428], ["O", 0.0459, 0.4779, 0.5751], ["O", 0.7258, 0.7924, 0.5805], ["O", 0.1243, 0.1214, 0.9789], ["O", 0.3311, 0.0209, 0.952], ["Mg", 0.4731, 0.115, 0.9351], ["N", 0.2367, 0.0518, 0.8535], ["Mg", 0.1165, 0.1925, 0.9198], ["O", 0.4299, 0.8956, 0.6273], ["O", 0.0006, 0.3007, 0.9493], ["O", 0.152, 0.8736, 0.5074], ["Mg", 0.8396, 0.006, 0.6898]]}, "structure_after_r2scan": {"lattice_angstrom": [[11.361, 0.0, 0.0], [0.0, 11.361, 0.0], [0.0, 0.0, 32.5]], "sites_fractional": [["Ge", 0.9627, 0.9949, 0.4429], ["Ge", 0.2588, 0.2562, 0.4512], ["Ge", 0.0016, 0.474, 0.4345], ["Ge", 0.2864, 0.7791, 0.4435], ["Ge", 0.4973, 0.9873, 0.4362], ["Ge", 0.7655, 0.2748, 0.4276], ["Ge", 0.463, 0.476, 0.439], ["Ge", 0.7819, 0.7636, 0.4447], ["Ge", 0.1406, 0.3572, 0.3936], ["Ge", 0.3751, 0.1357, 0.3976], ["Ge", 0.1261, 0.8831, 0.401], ["Ge", 0.3695, 0.6247, 0.3917], ["Ge", 0.6113, 0.3821, 0.3916], ["Ge", 0.8745, 0.1215, 0.3884], ["Ge", 0.6315, 0.863, 0.3951], ["Ge", 0.8852, 0.6274, 0.3965], ["Ge", 0.0029, 0.2506, 0.349], ["Ge", 0.2518, 0.0041, 0.3533], ["Ge", 0.0073, 0.7555, 0.3524], ["Ge", 0.2459, 0.4982, 0.3496], ["Ge", 0.498, 0.2462, 0.3494], ["Ge", 0.745, 0.9944, 0.3491], ["Ge", 0.5007, 0.7472, 0.3501], ["Ge", 0.7509, 0.5061, 0.3518], ["Ge", 0.125, 0.125, 0.3059], ["Ge", 0.375, 0.375, 0.3059], ["Ge", 0.125, 0.625, 0.3059], ["Ge", 0.375, 0.875, 0.3059], ["Ge", 0.625, 0.125, 0.3059], ["Ge", 0.875, 0.375, 0.3059], ["Ge", 0.625, 0.625, 0.3059], ["Ge", 0.875, 0.875, 0.3059], ["Ge", 0.0, 0.0, 0.2622], ["Ge", 0.25, 0.25, 0.2622], ["Ge", 0.0, 0.5, 0.2622], ["Ge", 0.25, 0.75, 0.2622], ["Ge", 0.5, 0.0, 0.2622], ["Ge", 0.75, 0.25, 0.2622], ["Ge", 0.5, 0.5, 0.2622], ["Ge", 0.75, 0.75, 0.2622], ["Ge", 0.125, 0.375, 0.2185], ["Ge", 0.375, 0.125, 0.2185], ["Ge", 0.125, 0.875, 0.2185], ["Ge", 0.375, 0.625, 0.2185], ["Ge", 0.625, 0.375, 0.2185], ["Ge", 0.875, 0.125, 0.2185], ["Ge", 0.625, 0.875, 0.2185], ["Ge", 0.875, 0.625, 0.2185], ["Ge", 0.0, 0.25, 0.1748], ["Ge", 0.25, 0.0, 0.1748], ["Ge", 0.0, 0.75, 0.1748], ["Ge", 0.25, 0.5, 0.1748], ["Ge", 0.5, 0.25, 0.1748], ["Ge", 0.75, 0.0, 0.1748], ["Ge", 0.5, 0.75, 0.1748], ["Ge", 0.75, 0.5, 0.1748], ["Ge", 0.125, 0.125, 0.1311], ["Ge", 0.375, 0.375, 0.1311], ["Ge", 0.125, 0.625, 0.1311], ["Ge", 0.375, 0.875, 0.1311], ["Ge", 0.625, 0.125, 0.1311], ["Ge", 0.875, 0.375, 0.1311], ["Ge", 0.625, 0.625, 0.1311], ["Ge", 0.875, 0.875, 0.1311], ["Ge", 0.996, 0.0014, 0.0841], ["Ge", 0.2489, 0.253, 0.0889], ["Ge", 0.0041, 0.495, 0.0875], ["Ge", 0.2474, 0.7547, 0.0847], ["Ge", 0.5017, 0.994, 0.0896], ["Ge", 0.7516, 0.2511, 0.0874], ["Ge", 0.493, 0.505, 0.0859], ["Ge", 0.7533, 0.7479, 0.0876], ["Ge", 0.1321, 0.3765, 0.0419], ["Ge", 0.375, 0.1227, 0.0506], ["Ge", 0.1164, 0.8737, 0.037], ["Ge", 0.3793, 0.6416, 0.0388], ["Ge", 0.6221, 0.374, 0.0458], ["Ge", 0.8721, 0.1331, 0.0393], ["Ge", 0.6241, 0.8704, 0.0456], ["Ge", 0.8716, 0.6109, 0.045], ["Ge", 0.0259, 0.2407, 0.9964], ["Ge", 0.2447, 0.0245, 0.0025], ["Ge", 0.0001, 0.7108, 0.997], ["Ge", 0.2345, 0.5266, 0.9995], ["Ge", 0.51, 0.2273, 0.0066], ["Ge", 0.7235, 0.014, 0.0026], ["Ge", 0.5408, 0.7366, 0.9937], ["Ge", 0.7292, 0.5064, 0.0016], ["O", 0.4888, 0.9857, 0.7987], ["Mg", 0.2228, 0.7862, 0.6377], ["O", 0.1315, 0.5747, 0.8756], ["O", 0.6076, 0.7259, 0.6724], ["O", 0.452, 0.7944, 0.72], ["N", 0.842, 0.9016, 0.4624], ["Mg", 0.6442, 0.8783, 0.6282], ["O", 0.7594, 0.6971, 0.4944], ["Mg", 0.6879, 0.6922, 0.7871], ["N", 0.6118, 0.9876, 0.6788], ["Mg", 0.1962, 0.0674, 0.6516], ["O", 0.2899, 0.7977, 0.8154], ["Mg", 0.1365, 0.8866, 0.8015], ["B", 0.3599, 0.944, 0.6014], ["B", 0.6257, 0.1002, 0.684], ["Mg", 0.7625, 0.0562, 0.4867], ["O", 0.72, 0.234, 0.4792], ["O", 0.5131, 0.5915, 0.7162], ["Mg", 0.8053, 0.2544, 0.7241], ["Mg", 0.5748, 0.3637, 0.6746], ["Mg", 0.2351, 0.1264, 0.7467], ["N", 0.9845, 0.4674, 0.788], ["B", 0.352, 0.7787, 0.8531], ["B", 0.6667, 0.0632, 0.5668], ["O", 0.906, 0.416, 0.8755], ["Mg", 0.4802, 0.7084, 0.4853], ["Mg", 0.3644, 0.3673, 0.9211], ["O", 0.1198, 0.0127, 0.7598], ["Mg", 0.8293, 0.4168, 0.657], ["Mg", 0.8243, 0.4904, 0.7632], ["Mg", 0.8514, 0.8444, 0.8409], ["Mg", 0.6359, 0.9158, 0.8208], ["O", 0.0755, 0.7556, 0.7643], ["Mg", 0.0291, 0.5637, 0.6265], ["B", 0.4184, 0.5099, 0.7132], ["Mg", 0.2064, 0.2136, 0.8391], ["O", 0.5034, 0.4292, 0.8911], ["Mg", 0.7984, 0.5534, 0.8578], ["O", 0.1594, 0.3614, 0.7565], ["N", 0.8591, 0.5989, 0.6472], ["O", 0.5781, 0.0422, 0.4813], ["Mg", 0.896, 0.7817, 0.7544], ["B", 0.102, 0.4512, 0.7772], ["B", 0.0122, 0.7794, 0.5787], ["Mg", 0.2484, 0.6483, 0.9161], ["O", 0.4235, 0.4588, 0.8118], ["N", 0.817, 0.229, 0.7871], ["O", 0.8876, 0.0965, 0.7181], ["Mg", 0.0647, 0.2634, 0.5897], ["Mg", 0.2552, 0.925, 0.9073], ["Mg", 0.5667, 0.2151, 0.5106], ["O", 0.9574, 0.8622, 0.5513], ["N", 0.3628, 0.502, 0.5608], ["Mg", 0.3111, 0.3804, 0.6152], ["Mg", 0.8381, 0.3177, 0.9197], ["Mg", 0.5313, 0.5705, 0.8464], ["O", 0.994, 0.2337, 0.5369], ["O", 0.4249, 0.2529, 0.9626], ["Mg", 0.7328, 0.7816, 0.9311], ["O", 0.0651, 0.5055, 0.4839], ["Mg", 0.4157, 0.9423, 0.687], ["O", 0.9161, 0.6853, 0.8509], ["O", 0.1864, 0.5451, 0.7873], ["O", 0.3063, 0.5589, 0.7059], ["N", 0.5016, 0.1526, 0.8802], ["B", 0.4908, 0.4972, 0.5544], ["O", 0.6531, 0.2092, 0.6902], ["O", 0.9423, 0.3256, 0.6905], ["O", 0.2347, 0.2719, 0.5752], ["O", 0.6497, 0.1844, 0.566], ["B", 0.0113, 0.1253, 0.5191], ["B", 0.7023, 0.2388, 0.7936], ["O", 0.6907, 0.522, 0.8072], ["O", 0.1119, 0.6128, 0.9777], ["Mg", 0.2542, 0.1019, 0.5553], ["N", 0.8201, 0.4431, 0.5427], ["O", 0.3326, 0.9272, 0.5599], ["O", 0.4187, 0.1563, 0.536], ["Mg", 0.5457, 0.7812, 0.8852], ["O", 0.5497, 0.8159, 0.9473], ["Mg", 0.3594, 0.3244, 0.5347], ["N", 0.4395, 0.3894, 0.72], ["O", 0.3328, 0.0595, 0.6141], ["Mg", 0.7278, 0.6007, 0.6935], ["O", 0.2135, 0.3177, 0.8905], ["B", 0.8911, 0.3999, 0.5771], ["O", 0.72, 0.4231, 0.7185], ["B", 0.6168, 0.1728, 0.8889], ["O", 0.1571, 0.6462, 0.6677], ["N", 0.0815, 0.0394, 0.5407], ["Mg", 0.0417, 0.6195, 0.8159], ["Mg", 0.7101, 0.5963, 0.6088], ["N", 0.3022, 0.676, 0.4851], ["Mg", 0.3657, 0.2419, 0.6885], ["N", 0.6381, 0.619, 0.9791], ["O", 0.9301, 0.8536, 0.703], ["Mg", 0.9926, 0.1664, 0.6795], ["O", 0.55, 0.7458, 0.8161], ["Mg", 0.3303, 0.3711, 0.7716], ["B", 0.3214, 0.5901, 0.5909], ["O", 0.6634, 0.443, 0.6328], ["O", 0.7667, 0.8478, 0.7883], ["Mg", 0.6894, 0.539, 0.5119], ["O", 0.295, 0.5044, 0.9505], ["Mg", 0.794, 0.032, 0.906], ["Mg", 0.2671, 0.7815, 0.5341], ["O", 0.7969, 0.9432, 0.9619], ["O", 0.011, 0.6649, 0.5715], ["O", 0.1845, 0.1996, 0.6916], ["B", 0.0643, 0.9206, 0.5292], ["Mg", 0.958, 0.0883, 0.7791], ["O", 0.3915, 0.0954, 0.7183], ["Mg", 0.1804, 0.6474, 0.7353], ["O", 0.8204, 0.9186, 0.6313], ["Mg", 0.8718, 0.3004, 0.5042], ["Mg", 0.9051, 0.7735, 0.6518], ["Mg", 0.9299, 0.3223, 0.823], ["Mg", 0.6846, 0.3501, 0.582], ["O", 0.5966, 0.1031, 0.9839], ["O", 0.4436, 0.2828, 0.6369], ["N", 0.576, 0.5896, 0.5603], ["Mg", 0.4773, 0.1559, 0.5969], ["O", 0.2164, 0.9156, 0.6793], ["O", 0.1364, 0.8061, 0.9193], ["N", 0.7137, 0.8896, 0.8785], ["O", 0.5322, 0.7918, 0.5334], ["N", 0.7271, 0.1943, 0.8993], ["Mg", 0.9725, 0.5431, 0.5333], ["O", 0.5755, 0.0015, 0.5847], ["Mg", 0.0427, 0.0505, 0.8586], ["N", 0.5866, 0.2597, 0.7932], ["N", 0.4077, 0.8764, 0.4613], ["Mg", 0.4773, 0.1333, 0.7697], ["O", 0.0402, 0.1944, 0.8249], ["O", 0.6644, 0.6313, 0.8882], ["B", 0.5213, 0.7117, 0.7011], ["Mg", 0.6146, 0.5109, 0.9265], ["Mg", 0.2877, 0.5538, 0.8366], ["O", 0.9732, 0.0505, 0.9126], ["O", 0.5602, 0.5608, 0.4701], ["N", 0.9475, 0.1106, 0.4809], ["O", 0.396, 0.8805, 0.8731], ["Mg", 0.4795, 0.9606, 0.5272], ["N", 0.3557, 0.3856, 0.4696], ["O", 0.3259, 0.2061, 0.7945], ["Mg", 0.088, 0.8965, 0.7178], ["Mg", 0.5828, 0.4251, 0.7655], ["Mg", 0.0737, 0.4188, 0.8963], ["Mg", 0.2423, 0.5192, 0.4961], ["O", 0.7974, 0.6481, 0.7441], ["Mg", 0.1082, 0.355, 0.7001], ["Mg", 0.7866, 0.8351, 0.5352], ["O", 0.8769, 0.3779, 0.4486], ["O", 0.2603, 0.6895, 0.5842], ["O", 0.8511, 0.3194, 0.6049], ["Mg", 0.0182, 0.6908, 0.8992], ["O", 0.9808, 0.939, 0.8214], ["O", 0.3376, 0.5574, 0.6326], ["O", 0.9217, 0.7416, 0.9493], ["Mg", 0.4374, 0.8284, 0.7809], ["Mg", 0.4973, 0.3151, 0.8448], ["O", 0.1822, 0.4415, 0.6555], ["O", 0.0538, 0.8301, 0.614], ["O", 0.7551, 0.4294, 0.9552], ["O", 0.0448, 0.1165, 0.6264], ["O", 0.7545, 0.0089, 0.5452], ["B", 0.589, 0.7151, 0.559], ["B", 0.2431, 0.5516, 0.6646], ["Mg", 0.9917, 0.907, 0.9417], ["O", 0.5372, 0.3854, 0.5416], ["N", 0.3763, 0.669, 0.8723], ["Mg", 0.9546, 0.9911, 0.5994], ["Mg", 0.3899, 0.0418, 0.8469], ["O", 0.0097, 0.4363, 0.5823], ["O", 0.6854, 0.7592, 0.5817], ["O", 0.1398, 0.1328, 0.9808], ["O", 0.3264, 0.9922, 0.9583], ["Mg", 0.4616, 0.0907, 0.9379], ["N", 0.2175, 0.0631, 0.8724], ["Mg", 0.1369, 0.1685, 0.9189], ["O", 0.3966, 0.8633, 0.6286], ["O", 0.0056, 0.2961, 0.9456], ["O", 0.1277, 0.8444, 0.5088], ["Mg", 0.8069, 0.9682, 0.6905]]}, "definitions": "The barrier for holes is the channel's valence edge less the insulator's, and that for electrons is the insulator's conduction edge less the channel's. By our own rule, the glass's valence edge passes over one filled level for every 20 anions, which in oxides usually puts it 0.2 to 0.7 eV under the highest, and with nitrogen can put it further. Its conduction edge passes over up to as many empty levels that are spread over fewer than ten atoms.", "notes_on_the_results": {"why_null": "Most of this design's stacks have no gap, so charge can cross their interfaces and pin the line-up. The mean barriers are left null, as are those of each stack with no gap."}, "run_times": ["r²SCAN and HSE06 on the channel's crystal in our DFT code (8 atoms): 44 s on 16 vCPUs (Intel Xeon).", "melt, quench and vibrations of the glass with PET-MAD, 6 runs (140 atoms): 2,367 to 2,577 s each on 4 vCPUs (AMD EPYC).", "r²SCAN relaxation of the glass in our DFT code, 6 runs (140 atoms): 240 to 1,076 s each on 16 vCPUs (Intel Xeon).", "levels of the glass in our DFT code, once with HSE06 and twice with dielectric-dependent PBE0, 6 runs (140 atoms): 317 to 1,332 s each on 16 vCPUs (AMD EPYC, Intel Xeon).", "melt and quench of the insulator on the channel with PET-MAD, 10 runs (272 atoms): 751 to 1,370 s each on 16 vCPUs (AMD EPYC, Intel Xeon).", "r²SCAN relaxation of the stack in our DFT code, 10 runs (272 atoms): 506 to 1,845 s each on 16 vCPUs (AMD EPYC, Intel Xeon)."]}